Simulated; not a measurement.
{"formula": "Ca2PdO4", "space_group": "Pbam", "property": "point defect", "of": {"defect": "O vacancy", "site": ["O", "4g", 0.213, 0.0488, 0]}, "method": {"name": "HSE06 supercell at one k-point, with the atoms held where r²SCAN left them after a search in PBEsol, and corrected for its size", "program": "VASP 6.6.1, with our DFT code for the band gap and the permittivities, our DFT code for the search for higher spins, and pydefect 0.10.1 for the correction", "known_error": "Seven anion vacancies' levels were 0.5 eV from measured ones on average."}, "notes": ["Charges from +2 to −2 were calculated, in a supercell of 84 atoms whose images lie 11.0 Å apart. There, at one mean-value k-point, away from Γ, VASP relaxed twelve defect structures with PBEsol, and then, with r²SCAN, the best at each charge that the defect held. A relaxation stops, often at its first step in the second functional, once it is predicted to gain under 4 meV more in the first or 8 meV in the second, and that gain is counted. One that runs out of steps may have up to 50 meV left. The size correction (after Kumagai and Oba) uses a static permittivity of 11.3 to 13.7 by axis. Of two sites it is on the one that is lowest at a charge of +2, by 0.29 eV in PBEsol. Its other charges were started only there, and on another site its levels may differ."], "caution": "Some of these results are doubtful; see the notes after them.", "structure": {"cell": {"a": 5.756, "b": 9.422, "c": 3.204}, "sites": [["Ca", "4g", 0.0825, 0.3151, 0], ["Pd", "2b", 0, 0, 0.5], ["O", "4g", 0.213, 0.0488, 0], ["O", "4h", 0.1334, 0.8029, 0.5]], "relaxed_in": "r²SCAN", "starting_structure": "a calculated one from the Open Quantum Materials Database"}, "values": {"host_band_gap_eV": 2.44, "stable_charges": null, "transition_levels": [{"charges": "+1/0", "above_valence_band_eV": null, "below_conduction_band_eV": null}, {"charges": "0/-1", "above_valence_band_eV": null, "below_conduction_band_eV": null}, {"charges": "-1/-2", "above_valence_band_eV": 2.13, "below_conduction_band_eV": 0.31}]}, "ground_state": {"method": "r²SCAN", "program": "our DFT code", "energy_above_hull_meV_per_atom": 0, "magnetic_order": "none"}, "notes_on_the_results": {"notes": ["VASP then ran HSE06 on four of the defect's structures and on the perfect cell, with the atoms held. Those are the states that were stable in r²SCAN or might become so, and the hybrid hasn't tested any other charge. The valence-band top is the perfect cell's highest level, moved by r²SCAN's step from its k-point to the true top, and the gap of 2.4 eV is HSE06's by our DFT code.", "The level (−1/−2) lies 2.13 eV above the valence-band top and 0.31 eV below the conduction-band bottom.", "At a charge of +1, with one unpaired electron and 52% of the atoms' spin on two O, its 2 nearest Pd (at first 2.07 Å away) move by under 0.05 Å on average, and its 2 nearest Ca (at first 2.49 Å away) move about 0.15 Å outwards. At a charge of 0, its 2 nearest Pd (at first 2.07 Å away) move by under 0.05 Å on average, and its 2 nearest Ca (at first 2.49 Å away) move about 0.15 Å outwards. At a charge of −1, with one unpaired electron and 76% of the atoms' spin on two Pd and one O, its 2 nearest Pd (at first 2.07 Å away) move about 0.05 Å inwards, and its 2 nearest Ca (at first 2.49 Å away) move about 0.1 Å outwards. At a charge of −2, its 2 nearest Pd (at first 2.07 Å away) move about 0.1 Å inwards, and its 2 nearest Ca (at first 2.49 Å away) move about 0.1 Å outwards.", "Where a closed shell's last filled and first empty orbitals lay close in energy and were at least partly localised, our DFT code relaxed it in r²SCAN both without spin and as a triplet. For the charge of −2, where they lay 0.33 eV apart, the triplet puts an electron into the conduction band, and so isn't counted as a state of the defect; its total energy is 0.18 eV higher than the closed shell's. Our DFT code then ran HSE06 on both spins, each held at its own structure in r²SCAN. In HSE06 the triplet at −2 is 0.27 eV higher than the closed shell. At the closed shell's structure instead, the triplet puts a carrier into a band. No state with opposed spins and no net moment was sought.", "At a charge of +1, HSE06 leaves a force of 1.5 eV/Å, net of any in the perfect cell, on an atom, so that state might gain up to some tenths of an eV by relaxing.", "The study in r²SCAN has these doubts, which the hybrid hasn't tested. A separate search, for the crystal's doping limits, found this defect lower, with a formation energy at the valence-band top of 0.55 eV at a charge of +2 and 1.14 eV at +1, though perhaps on another site. So a stable charge or a level may be missing or wrong here.", "In the study in r²SCAN, the last electron at a charge of −2 is bound hardly more deeply, if at all, than one that traps itself in the perfect crystal, which gains 0.42 eV with its self-interaction avoided. So it may belong or pass to the host, and that charge may not be stable. In such a compound of Pd, HSE06's gap may be too wide as well as too narrow, and the levels' depths err with it.", "At some charges this defect may have a lower structure than the one that is described here, on this site or another. So the values that this is likeliest to change aren't given, and the others are for the structures that were found.", "The remaining notes are on the crystal's structure and ground state.", "In our tests on compounds of Rh, Ir, Pd, Pt or Au with oxygen or a halogen, so narrow a gap in r²SCAN was typically 45 to 65% narrower than HSE06's, which may itself be too wide."]}, "run_times": {"this_property": ["Our DFT code, r²SCAN single point (14 atoms, 60 k-points): 8 s on 4 vCPUs (AMD EPYC).", "Our DFT code, HSE06 single point with band energies (14 atoms, 135 k-points, bands at 3 k-points): 88 s on 16 vCPUs (AMD EPYC).", "Our DFT code, r²SCAN single point with band energies (14 atoms, 135 k-points, bands at 4 k-points): 10 s on 4 vCPUs (AMD EPYC).", "Our DFT code, r²SCAN DFPT Γ-point phonons, permittivity and Born charges with their ground state (14 atoms, 120 k-points, further k-points of its own for the field's response): 54 s on 16 vCPUs (AMD EPYC).", "pydefect, finite-size charge corrections, 18 runs: 2 to 3 s each on 4 vCPUs, summing to 41 s.", "Our DFT code, r²SCAN relaxation of a supercell's atoms, to compare its spins, 2 runs (83 atoms, 1 k-point): 2.0 min (2 steps) and 7.0 min (spin-polarised, 4 steps) on 4 vCPUs (Intel Xeon).", "Our DFT code, HSE06 single point of a supercell, to compare its spins, 3 runs (83 atoms, 1 k-point): from 6.1 min to 30 min (spin-polarised) on 4 vCPUs (Intel Xeon), summing to 65 min.", "Its runs, timed or not, include those on the perfect crystal, and the semilocal search for the defect's structures."]}}